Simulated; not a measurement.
{"formula": "Au8Sn", "space_group": "Immm", "property": "plasma frequency and Fermi velocity", "method": {"name": "r²SCAN", "program": "The DFT code and BoltzTraP2 26.3.1", "known_error": "In our tests on 28 metals, its plasma frequencies missed the measured ones by 13% in the median and were mostly too high, most of all in the magnets Fe and FeSn, at 1.7 and 2.6 times the measured."}, "notes": ["BoltzTraP2 interpolated the bands from 13225 irreducible k-points. The sums over the Fermi surface are at 300 K, without spin–orbit coupling. The plasma frequency is Drude's, unscreened. All electrons are taken to have one mean free path λ, which isn't calculated. Correlations that make electrons heavier are left out."], "structure": {"cell": {"a": 4.193, "b": 8.789, "c": 8.847}, "sites": [["Au", "4g", 0, 0.3347, 0], ["Au", "4i", 0, 0, 0.335], ["Au", "8l", 0, 0.3318, 0.3319], ["Sn", "2a", 0, 0, 0]], "relaxed_in": "r²SCAN", "starting_structure": "a calculated one from the Alexandria database"}, "values": {"plasma_frequency_eV": 6.89, "rms_fermi_velocity_1e5_m_per_s": 10.4, "resistivity_times_mean_free_path_1e-16_ohm_m2": 11.1, "lowest_plasma_frequency_eV": 6.72, "highest_plasma_frequency_eV": 7.21, "resistivity_times_mean_free_path_along_best_axis_1e-16_ohm_m2": 9.94, "resistivity_times_mean_free_path_along_worst_axis_1e-16_ohm_m2": 11.8}, "ground_state": {"method": "r²SCAN", "program": "dft", "energy_above_hull_meV_per_atom": 41, "magnetic_order": "none"}, "notes_on_the_results": {"notes": ["The plasma frequency is 7.21 eV along a, 6.73 along b and 6.72 along c, with a root mean square of 6.89. On their own k-mesh, these sums have 0.30 states per eV and atom at the Fermi level.", "The resistivity times λ is 9.94 × 10⁻¹⁶ Ω m² along a, 11.7 along b and 11.8 along c, with a harmonic mean of 11.1.", "The remaining notes are on the crystal's structure and ground state.", "The crystal's structure is within 0.1 Å of space group I4/mmm."]}, "run_times": {"this_property": ["r²SCAN single point with band energies, 30 runs (9 atoms, 320 k-points): from 10 s (bands at 98 k-points) to 60 s (bands at 889 k-points) on 16 vCPUs (AMD EPYC), summing to 11 min.", "BoltzTraP2, band interpolation and Boltzmann transport, 4 runs (9 atoms, 5 bands): from 9 s (98 irreducible k-points) to 17 s (1,472 irreducible k-points) on 4 vCPUs (AMD EPYC), summing to 48 s.", "BoltzTraP2, band interpolation and Boltzmann transport, 2 runs (9 atoms, 5 bands): 2.9 min (4,445 irreducible k-points) and 8.7 min (13,225 irreducible k-points) on 32 vCPUs (AMD EPYC).", "Together these used 9.1 vCPU-hours."]}}